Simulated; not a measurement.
{"formula": "Cr3NiAs4", "space_group": "P2/m", "property": "magnetic ground state among collinear orders", "method": {"name": "r²SCAN", "program": "dft", "known_error": "On metals of V to Ni other than oxides and halides in our tests, it told rightly whether a magnet has a net moment or is an antiferromagnet in 82 of 96, made strong magnets' net moments 14% too large on average, and gave moments to 13 of 22 that have no magnetic order. Its competing phases and elements may have used any of our builds. Put on one zero, their energies agreed within 0.13 meV per atom in nine of ten, but about one magnetic run in fifty ended in another state."}, "notes": ["The moments are spins alone, and a site's is that within a sphere whose radius is about 0.4 of its atom's shortest bond.", "A label such as Cr1 counts that element's sites, in the structure's order.", "The polarisation is averaged over about 0.1 eV.", "Moments that are too large can reverse the polarisation's sign, as they do in iron.", "r²SCAN puts the magnetic metals Cr, Fe and Co too low in energy beside many of their compounds, so one that has been made can seem unstable, most of all where that element is among its competing phases.", "In our tests r²SCAN made most magnetic metals' net moments too large, a few by over half. A weak moment can be several times too large, and even a large one may not be real.", "r²SCAN's large moments on Cr made several metals' volumes over 5% too large in our tests."], "caution": "Some of these results are doubtful; see the notes after them.", "structure": {"cell": {"a": 5.379, "b": 3.711, "c": 6.485, "beta": 90.07}, "sites": [["Cr", "1a", 0, 0, 0], ["Cr", "1d", 0.5, 0, 0], ["Cr", "1f", 0, 0.5, 0.5], ["Ni", "1h", 0.5, 0.5, 0.5], ["As", "2m", 0.2678, 0, 0.3367], ["As", "2n", 0.2553, 0.5, 0.8296]], "relaxed_in": "r²SCAN", "starting_structure": "a calculated one, made by putting other elements into a structure from the Materials Project or the Crystallography Open Database and relaxing it with the learned potential PET-OMat"}, "values": {"magnetic_order": "ferrimagnetic", "kind_of_order_is_decided_in_this_method": true, "net_moment_μB_per_formula_unit": 4.38, "magnetisation_T": 0.39, "site_moments_μB": {"Cr1": 3.01, "Cr2": -2.53, "Cr3": 3.0, "Ni": 0.77, "As1": -0.04, "As2": -0.03}, "spin_polarisation_at_fermi_level_percent": 45, "list_of_orders": [{"order": "the ground state's order (spins opposed in all of the Cr1–Cr2 pairs at 2.69 Å, none of the Cr1–Cr1 pairs at 3.71 Å and none of the Cr1–Cr3 pairs at 3.74 Å)", "energy_meV_per_magnetic_atom": -104}, {"order": "spins opposed in all of the Cr1–Cr2 pairs at 2.69 Å, none of the Cr1–Cr1 pairs at 3.71 Å and all of the Cr1–Cr3 pairs at 3.74 Å", "energy_meV_per_magnetic_atom": -29}, {"order": "parallel spins", "energy_meV_per_magnetic_atom": 0}]}, "ground_state": {"method": "r²SCAN", "program": "dft", "energy_above_hull_meV_per_atom": 35}, "notes_on_the_results": {"notes": ["By their coarse meshes of k-points, the list's energies can be several meV off.", "The crystal's relaxation began in space group Pm with 8 atoms in the primitive cell, and ended within 0.03 Å of the higher symmetry of space group P2/m.", "Spins are opposed in all of the Cr1–Cr2 pairs at 2.69 Å and in none of the Cr3–Ni pairs at 2.69 Å.", "This is the lowest state found from 31 collinear starts. The list's distances and energies, per Cr or Ni atom, are from rougher runs with fewer k-points, on one structure close to the final one. With the two compared states relaxed and with the full k-points, this state lies 59 meV per Cr or Ni atom below parallel spins. The list leaves out further states, from +5.3 up."]}}